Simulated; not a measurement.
{"formula": "K3SmEr2O6", "space_group": "C2/m", "property": "band gap", "method": {"name": "HSE06, without phonons or spin–orbit coupling", "program": "our DFT code", "known_error": "In our tests on crystals other than halides to which it gave 4 to 6 eV, HSE06 missed 14 measured band gaps by 0.4 eV on average, nearly always too narrow, and 28 edges of absorption by as much, either way."}, "notes": ["Real 4f levels can lie within the gap, and absorb light below it.", "Coordinates of k are in the reciprocal axes of the conventional cell.", "The remaining notes are on the crystal's structure and ground state.", "Sm and Er are calculated as trivalent, with their 4f electrons held in the core, so those moments and levels are left out. Their PAW files are pslibrary's, regenerated with an added f projector that was set by agreement with VASP.", "Sm's empty 4f level may really lie below the conduction band, and narrow the gap."], "structure": {"cell": {"a": 5.991, "b": 10.377, "c": 6.512, "beta": 107.86}, "sites": [["K", "2a", 0, 0, 0], ["K", "4g", 0, 0.3322, 0], ["Sm", "2d", 0, 0.5, 0.5], ["Er", "4h", 0, 0.1666, 0.5], ["O", "4i", 0.2189, 0, 0.6866], ["O", "8j", 0.2337, 0.3284, 0.6863]], "relaxed_in": "r²SCAN", "starting_structure": "a calculated one from the Alexandria database"}, "values": {"band_gap_eV": 5.48, "gap_type": "indirect", "valence_top_at": "Γ", "conduction_bottom_at": "zone-boundary point k = (0, 1, 0)", "least_direct_gap_eV": 5.6, "least_direct_gap_at": "zone-boundary point k = (0.5, 0.5, −0.5)"}, "ground_state": {"method": "r²SCAN", "program": "our DFT code", "energy_above_hull_meV_per_atom": 5, "band_gap_eV": 4.43, "magnetic_order_without_4f_moments": "none"}, "run_times": {"this_property": ["Our DFT code, HSE06 single point with band energies (12 atoms, 30 k-points, bands at 6 k-points): 89 s on 16 vCPUs (Intel Xeon)."]}}